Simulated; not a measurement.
{"formula": "AlP3O9", "space_group": "Cc", "property": "refractive index and optical absorption", "method": {"name": "r²SCAN by independent particles, moved to HSE06's gap, without excitons, local fields, phonons or spin–orbit coupling", "program": "dft", "known_error": "In our tests on 54 crystals with direct gaps over 1.2 eV, it missed the refractive index measured below the gap by 3% on average, while Abbe numbers were about a quarter too high, and absorption near the edge was often only half the measured."}, "notes": ["The onsets share the error of HSE06's gap. In our tests on 19 crystals other than halides to which it gave over 6 eV, HSE06 missed the measured gap, mostly an edge of absorption, by 0.65 eV on average, and was usually too narrow.", "The remaining notes are on the crystal's structure and ground state.", "A crystal with this formula and space group has been made, but this one began from another, predicted structure, and needn't have the same arrangement of atoms.", "The gap in r²SCAN is typically 20 to 30% too narrow, by our tests."], "structure": {"cell": {"a": 12.877, "b": 6.328, "c": 9.251, "beta": 126.28}, "sites": [["Al", "4a", 0, 0.2403, 0], ["P", "4a", 0.133, 0.1017, 0.8203], ["P", "4a", 0.2439, 0.4596, 0.7402], ["P", "4a", 0.3652, 0.0895, 0.6772], ["O", "4a", 0.0253, 0.1203, 0.837], ["O", "4a", 0.1094, 0.0323, 0.1719], ["O", "4a", 0.1476, 0.4017, 0.0905], ["O", "4a", 0.171, 0.3312, 0.8008], ["O", "4a", 0.2623, 0.0386, 0.0041], ["O", "4a", 0.2851, 0.2933, 0.6552], ["O", "4a", 0.3576, 0.4392, 0.4027], ["O", "4a", 0.4011, 0.0322, 0.3383], ["O", "4a", 0.4703, 0.1514, 0.6628]], "relaxed_in": "r²SCAN", "starting_structure": "a calculated one from the Alexandria database"}, "values": {"refractive_index_at_long_wavelengths": 1.57, "electronic_permittivity": 2.48, "refractive_index_at_589_nm": 1.58, "refractive_index_at_589_nm_by_polarisation": {"along b": 1.57, "at 47° from a": 1.59, "at 10° from c": 1.59}, "birefringence_at_long_wavelengths": 0.017, "birefringence_at_589_nm": 0.017, "abbe_number": 91, "onset_of_direct_absorption_at_1_per_μm_eV": 8.74, "onset_above_band_gap_eV": 0.89, "onset_of_direct_absorption_at_10_per_μm_eV": 9.71, "direct_absorption_at_589_nm_per_μm": 0, "efficiency_of_an_ideal_solar_cell_0.5_μm_thick_by_direct_absorption_percent": 0.0}, "measured": ["Measured on Al(PO3)3 (amorphous): refractive index 1.531 (at 546.06 nm, melt-quenched glass).", "Measured on Al(PO3)3 (amorphous): refractive index 1.531 (at 546.1 nm).", "Measured on AlP3O9 (I-43d): refractive index 1.545 (powder, at 589 nm, grain immersion)."], "ground_state": {"method": "r²SCAN", "program": "dft", "energy_above_hull_meV_per_atom": 12, "magnetic_order": "none"}, "notes_on_the_results": {"notes": ["Every transition is moved up by 1.24 eV, which makes the least direct gap 8.04 eV, as in HSE06. The band gap in HSE06 is 7.86 eV, and without phonons nothing is absorbed between the two.", "The transition across r²SCAN's least direct gap, at Γ, is weak: its Kane energy 2|p|²/m is 0.15 eV, as a mean over polarisations. That is summed over the 2 transitions within about 0.03 eV of the lowest. The first transition at that point whose mean Kane energy is 1 eV or more lies 0.87 eV higher.", "Direct absorption that is under 1 per μm, but can still matter in a thick piece, begins at the least direct gap of 8.04 eV.", "Some polarisation reaches 1 per μm at 8.55 eV, and at 8.90 eV all of them do, a spread of 0.35 eV. The first polarisation lies at 12° from c and the last at 22° from a, 88° apart.", "Up to 15 eV, the mean ε₂, smoothed by 0.1 eV, has a peak of 3.5 at 11.4 eV.", "The remaining notes are on the crystal's structure and ground state.", "The crystal lies 12 meV per atom above another structure of this formula, a measured one (COD 2225399) in space group P2_1/c."]}, "run_times": {"this_property": ["HSE06 single point with band energies (26 atoms, 18 k-points, bands at 4 k-points): 18 s on 16 vCPUs (AMD EPYC).", "r²SCAN single point with independent-particle optics (26 atoms, 60 k-points, 151 bands, k·p interpolation between the k-points): 81 s on 4 vCPUs (AMD EPYC).", "r²SCAN single point with independent-particle optics (26 atoms, 60 k-points, 1 k-point for the optics, 53 empty bands): 41 s on 4 vCPUs (AMD EPYC).", "Together these used 13 vCPU-minutes."]}}